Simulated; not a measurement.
{"formula": "LaCu6", "space_group": "P2_1/c", "property": "relaxed structure and formation energy", "method": {"name": "r²SCAN", "program": "dft", "known_error": "On alloys and other crystals with few anions or none in our tests, it missed measured formation enthalpies by 0.05 eV per atom and volumes by 1.5% on average. Its competing phases and elements may have used any of our builds. Put on one zero, their energies agreed within 0.13 meV per atom in nine of ten, but about one magnetic run in fifty ended in another state."}, "notes": ["The hull is built from a list of measured and predicted phases of these elements, in the same method. Most of those were relaxed by a learned potential and then loosely by DFT, which in a few left the potential's cell as it was.", "In our tests the cohesive energies of 22 transition metals missed by 0.4 eV per atom on average, and a compound carries its elements' errors in proportion.", "The states at the Fermi level are averaged over about 0.1 eV.", "A label such as Cu1 counts that element's sites, in the structure's order.", "The formation energy is relative to double hcp La and fcc Cu."], "structure": {"cell": {"a": 5.09, "b": 10.154, "c": 8.086, "beta": 93.63}, "sites": [["La", "4e", 0.2264, 0.063, 0.2366], ["Cu", "4e", -0.0038, 0.1927, 0.57], ["Cu", "4e", 0.2528, 0.7536, 0.1817], ["Cu", "4e", 0.269, 0.1413, 0.8468], ["Cu", "4e", 0.2515, 0.5154, 0.0978], ["Cu", "4e", 0.3065, 0.5986, 0.4395], ["Cu", "4e", 0.4902, 0.1865, 0.5591]], "relaxed_in": "r²SCAN", "before_relaxation": {"source": "a measured one from the Crystallography Open Database", "space_group": "P2_1/c", "cell": {"a": 5.143, "b": 10.204, "c": 8.144, "beta": 91.49}, "sites": [["La", "4e", 0.238, 0.066, 0.252], ["Cu", "4e", 0.009, 0.198, 0.566], ["Cu", "4e", 0.227, 0.748, 0.19], ["Cu", "4e", 0.254, 0.144, 0.852], ["Cu", "4e", 0.254, 0.517, 0.106], ["Cu", "4e", 0.274, 0.594, 0.46], ["Cu", "4e", 0.484, 0.192, 0.56]]}}, "values": {"formation_energy_eV_per_atom": -0.112, "energy_above_hull_meV_per_atom": 11, "cohesive_energy_eV_per_atom": 4.01, "band_gap_eV": 0.0, "states_at_fermi_level_per_eV_per_atom": 0.42, "unenhanced_sommerfeld_coefficient_mJ_per_K2_per_mol_of_atoms": 0.99, "density_g_per_cm3": 8.28, "volume_Å3_per_atom": 14.9, "magnetic_order": "none", "dimensions_of_bonding": 3, "is_polar": false, "nearest_neighbours_Å": {"Cu–Cu": 2.41, "La–Cu": 2.87}, "neighbours": {"La": "19 Cu at 2.87 to 3.40 Å", "Cu1 and Cu2": "9 Cu at 2.41 to 2.89 Å and 3 La at 3.02 to 3.32 Å [distorted icosahedron]", "Cu3": "9 Cu at 2.55 to 2.89 Å and 4 La at 3.14 to 3.40 Å", "Cu4": "8 Cu (6 at 2.41 to 2.56 and 2 at 2.89 to 2.94 Å) and 3 La (1 at 2.89, 1 at 2.94 and 1 at 3.02 Å)", "Cu5": "8 Cu at 2.41 to 2.93 Å and 3 La (1 at 2.87, 1 at 2.96 and 1 at 3.00 Å)", "Cu6": "9 Cu at 2.41 to 2.69 Å and 3 La (1 at 3.12, 1 at 3.25 and 1 at 3.31 Å) [icosahedron]"}, "lowest_mixture_of_other_formulas": [{"formula": "LaCu5", "space_group": "P6/mmm", "share_of_atoms": 0.75, "formation_energy_eV_per_atom": -0.137, "structure_is_from": "the Materials Project"}, {"formula": "LaCu13", "space_group": "Fm-3c", "share_of_atoms": 0.25, "formation_energy_eV_per_atom": -0.077, "structure_is_from": "the Materials Project"}], "energy_above_that_mixture_meV_per_atom": 11}, "measured": ["Measured at an unlisted temperature: a = 5.143 Å, b = 10.204 Å, c = 8.144 Å and β = 91.49° (Asano et al., Journal of the Physical Society of Japan 54, 3358, 1985; COD 1523993). The relaxed volume is 2.4% smaller. In the measured cell, the relaxed fractional coordinates put every atom within 0.25 Å of its measured place.", "Measured on LaCu6 (phase not stated): Sommerfeld coefficient 1.1 mJ/(K²·mol of atoms).", "Measured on LaCu6 (phase not stated): band gap 0 eV (a metal, no gap).", "Measured: volume 15.26 Å³/atom (diffraction)."], "notes_on_the_results": {"notes": ["DFT reaches this structure both by itself and after a learned potential has taken the relaxation's first steps. No distortion of lower symmetry was looked for, except any that an order of spins or orbitals brings, so the crystal may be unstable against one.", "Another structure of this formula, one from the Materials Project in space group Pnma, lies 2 meV per atom above the crystal, which counts as a tie, and has nearly the same volume.", "The relaxed crystal is itself among the listed phases, one from the Materials Project, and the Materials Project or the COD lists a sample in its space group.", "No lower state came from starting with parallel spins."]}, "run_times": {"relaxation_and_ground_state": ["The learned potential PET-MAD, first guess at the structure, which DFT may not use (28 atoms): 16 s on 4 vCPUs (AMD EPYC).", "r²SCAN single point, 6 runs (28 atoms): from 16 s (84 k-points, light settings) to 59 s (84 k-points, spin-polarised, light settings) on 16 vCPUs, summing to 3.0 min.", "r²SCAN relaxation, 2 runs (28 atoms, 5 steps): 22 s (40 k-points) and 41 s (96 k-points) on 16 vCPUs (AMD EPYC).", "r²SCAN single point with band energies (28 atoms, 120 k-points, bands at 195 k-points): 75 s on 16 vCPUs (AMD EPYC).", "Together these used 86 vCPU-minutes."]}}